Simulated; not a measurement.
{"material": "amorphous SiO₂/largely crystalline HfO₂ with an oxide layer of 75% Po and 25% La", "family": "dipole layers between amorphous silica and largely crystalline hafnia", "design": {"dopant": "La", "codopant": "Po", "share": 75}, "added_cations_1e14_per_cm2": {"La": 1.81, "Po": 5.44}, "method": "Learned potentials made this structure. NEP89 quenched the two films, and PET-MAD relaxed them, and then, with every mass set to 25 u, melted the middle of the stack at 5000 K, held it at 3200 K for 4.5 ps, cooled it to 1400 K in 9 ps and then to 100 K, and relaxed it. r²SCAN at 500 eV (PAW, Γ point, dipole correction) then relaxed it for up to 12 steps, towards 0.12 eV/Å. Atoms tagged 0 stayed where the potentials put them, and those tagged 2 moved as one body. The undoped stacks' and crystalline oxides' values were calculated beforehand in the DFT code, with the same PAW files. A threshold shift is the vacuum step of a blank, which is the same stack with a layer of HfO₂, less this stack's.", "check_against_measurements": "This method missed its check: for six elements, differences between mean shifts were 0.32 V off, where 0.25 was allowed and predicting no change gives 0.44. That supports a large change's direction, and not its size. The other quantities are unchecked. No measured shift was compared for Po.", "limits": "There is no silicon channel, gate metal or fixed charge, and the layer was put at the interface by hand. The potentials have no explicit long-range electrostatics. PET-MAD's energies favour large dipoles more than r²SCAN's do, so it probably exaggerates differences between layers. The slab's free faces can set its gap. The melt's height is fixed by an assumed volume for each oxide, which the added thickness mostly repeats.", "note": "This is one small glass. Its step scatters from glass to glass by 0.6 to 1.2 V, depending on the layer, so only the mean of many is a prediction. A state's shares are as the DFT code divides it among the atoms, and another division would give other shares.", "zero_of_the_shifts": "The blank only adds HfO₂ to HfO₂, which should shift nothing, yet its vacuum step lies 0.26 ± 0.05 V from that of the stack with no layer, for an unknown cause. So the zero of these shifts is unsure by about that much, and those from the blank were mostly more negative than the measured ones.", "threshold_shift_of_all_cells_V": {"mean": -0.697, "standard_error": 0.066, "cells": 127, "mean_from_the_stack_with_no_layer": -0.438}, "r2SCAN": {"vacuum_step_hafnia_less_silica_eV": -1.038, "slab_gap_eV": 3.002, "highest_filled_state_shares": {"O": 0.9, "Si": 0.01, "Hf": 0.02, "Po": 0.07, "La": 0.0}, "lowest_empty_state_shares": {"O": 0.46, "Si": 0.0, "Hf": 0.09, "Po": 0.45, "La": 0.01}, "threshold_shift_V": 0.07, "largest_force_left_eV_per_angstrom": 0.19, "dopants": {"La": {"effective_coordination_number": 6.36, "oxygen_bond_angstrom": 2.491, "share_of_its_oxygens_on_Si": 0.36, "share_of_its_oxygens_on_Hf": 0.64}, "Po": {"effective_coordination_number": 3.85, "oxygen_bond_angstrom": 2.094, "share_of_its_oxygens_on_Si": 0.38, "share_of_its_oxygens_on_Hf": 0.58}}, "Si_O_Si_bridges": 40, "oxygens_on_one_Si": 16, "O_O_bonds": 0}, "structure_from_the_learned_potentials": {"cell_angstrom": [10.5, 10.5, 30.0], "elements": "O O O Si O O Si O O Si Si Si O O Si Si O Si O Si O Si Si Si O O Si O Si O O O Si Si O O Si O O Si O O Si O O O O O O O O O O Si O Si Si O O Si O O O O O O O O Si O O O O Hf Hf O O O O O O O O Hf Hf O O Hf O O O Hf O O O O Hf Hf O O O O Hf O Hf O O O Hf O Hf Hf O O O O O Hf Hf Hf O O O Hf Hf O O Hf O Hf O O O Hf O Hf O O O O Hf O Hf O Po O O Po O La O Po Po O O O O O Po O La O Po O O O O", "tags": "01101111001111000100001000001101110101111011110100001100111001111000101021211221222121121211111111222211122221221211122112212211122222112112221111111111111111111111111", "positions_angstrom": [[9.99, 1.163, 5.62], [1.248, 7.494, 12.124], [2.684, 10.101, 16.37], [6.334, 0.602, 7.41], [10.488, 8.243, 9.539], [7.467, 7.25, 12.412], [1.099, 9.031, 12.754], [3.138, 0.913, 11.67], [8.33, 4.993, 8.113], [7.31, 4.896, 9.377], [0.187, 1.546, 9.442], [4.419, 8.272, 10.179], [8.155, 8.952, 10.518], [0.485, 2.494, 10.74], [10.016, 8.405, 8.001], [2.273, 7.023, 7.23], [2.165, 5.665, 6.332], [7.048, 7.801, 10.946], [5.89, 4.426, 8.697], [10.462, 2.546, 6.41], [2.137, 4.033, 8.402], [7.879, 7.685, 6.187], [3.89, 5.608, 11.889], [8.198, 4.75, 6.496], [9.816, 9.944, 7.5], [5.176, 10.099, 6.858], [4.969, 8.501, 7.08], [7.59, 0.715, 6.392], [7.862, 0.996, 12.828], [7.083, 6.517, 9.924], [8.616, 7.689, 7.625], [5.265, 5.028, 12.546], [0.212, 2.545, 12.35], [2.625, 0.811, 13.215], [2.608, 6.528, 8.756], [7.893, 4.149, 10.648], [9.007, 10.452, 6.175], [2.929, 5.74, 13.208], [3.19, 4.656, 10.743], [7.92, 0.037, 10.101], [6.634, 7.404, 18.65], [3.49, 7.952, 6.636], [6.09, 10.347, 16.98], [2.389, 9.69, 13.512], [9.356, 0.697, 9.793], [7.236, 0.865, 11.317], [8.546, 9.016, 5.424], [9.679, 6.41, 13.358], [6.987, 0.029, 8.775], [0.841, 7.789, 7.28], [8.214, 6.169, 5.653], [1.482, 3.083, 6.049], [5.721, 8.724, 11.026], [3.367, 1.003, 16.043], [6.249, 7.796, 6.342], [5.566, 3.624, 7.298], [2.225, 5.15, 9.552], [5.434, 8.961, 16.542], [1.597, 0.712, 9.315], [2.477, 4.132, 6.817], [10.492, 2.224, 7.992], [1.285, 1.724, 13.28], [3.211, 9.316, 10.13], [0.971, 9.982, 11.446], [3.999, 6.974, 11.028], [5.664, 2.043, 7.61], [4.088, 3.887, 6.67], [4.992, 8.235, 8.669], [2.265, 0.011, 10.597], [6.736, 4.058, 6.249], [0.718, 5.363, 10.147], [9.41, 3.754, 6.066], [3.213, 0.284, 22.563], [2.54, 0.346, 20.362], [1.8, 5.54, 23.048], [2.892, 3.68, 19.239], [1.812, 9.022, 20.908], [8.421, 2.042, 24.527], [8.423, 9.038, 24.528], [4.876, 6.393, 15.513], [0.685, 0.291, 22.762], [5.936, 3.792, 22.763], [0.363, 9.042, 24.574], [1.031, 5.656, 14.121], [9.717, 0.29, 24.155], [7.889, 10.021, 13.434], [7.025, 9.085, 20.96], [1.801, 9.04, 23.048], [3.12, 7.712, 18.031], [8.422, 5.542, 24.53], [0.619, 4.012, 18.136], [0.544, 3.468, 16.298], [1.81, 2.102, 20.987], [4.335, 6.235, 20.167], [5.434, 3.599, 19.647], [4.211, 1.111, 19.592], [8.575, 8.197, 13.865], [4.294, 2.777, 18.145], [8.464, 7.285, 22.57], [3.171, 9.038, 24.521], [8.465, 0.286, 22.571], [0.363, 2.042, 24.575], [2.667, 7.432, 19.98], [1.229, 0.51, 18.908], [7.824, 3.658, 20.115], [5.937, 0.293, 22.762], [3.212, 3.788, 22.564], [0.684, 3.79, 22.76], [4.465, 7.29, 24.149], [9.671, 5.031, 20.473], [7.053, 9.042, 23.055], [1.799, 2.042, 23.047], [10.073, 9.154, 17.536], [5.611, 2.041, 24.576], [0.819, 7.113, 19.085], [4.45, 8.98, 20.313], [7.025, 5.595, 20.892], [4.464, 0.29, 24.148], [9.717, 3.79, 24.154], [0.746, 3.716, 20.021], [6.569, 0.065, 18.517], [0.686, 7.29, 22.761], [5.938, 7.292, 22.764], [3.971, 4.389, 20.705], [4.465, 3.79, 24.148], [5.611, 5.54, 24.576], [3.593, 1.274, 14.436], [10.267, 7.307, 16.752], [9.369, 3.115, 15.025], [7.051, 2.042, 23.054], [3.17, 2.039, 24.518], [3.172, 5.542, 24.519], [0.364, 5.54, 24.574], [9.717, 7.29, 24.154], [1.998, 5.449, 20.901], [5.911, 0.18, 20.358], [3.214, 7.286, 22.563], [7.374, 0.256, 16.088], [10.355, 5.356, 15.879], [8.462, 3.789, 22.571], [7.052, 5.541, 23.056], [5.611, 9.043, 24.576], [5.97, 7.417, 20.388], [7.701, 3.843, 18.193], [3.461, 8.157, 16.099], [1.958, 4.159, 15.091], [9.265, 1.831, 12.575], [7.744, 2.373, 15.93], [2.649, 2.219, 16.826], [8.05, 4.437, 12.934], [6.942, 1.889, 20.892], [4.639, 4.569, 14.728], [9.75, 0.4, 18.564], [9.069, 6.373, 18.121], [9.742, 1.676, 16.98], [7.098, 2.065, 13.815], [10.326, 9.076, 13.687], [1.401, 7.298, 15.449], [10.127, 6.817, 10.974], [6.761, 4.525, 14.898], [6.935, 5.862, 17.053], [4.896, 1.07, 16.771], [9.49, 6.967, 19.996], [9.595, 2.55, 19.985], [5.009, 4.03, 16.842], [8.552, 7.541, 15.715], [0.147, 4.092, 12.819]]}, "structure_after_r2SCAN": {"cell_angstrom": [10.5, 10.5, 30.0], "elements": "O O O Si O O Si O O Si Si Si O O Si Si O Si O Si O Si Si Si O O Si O Si O O O Si Si O O Si O O Si O O Si O O O O O O O O O O Si O Si Si O O Si O O O O O O O O Si O O O O Hf Hf O O O O O O O O Hf Hf O O Hf O O O Hf O O O O Hf Hf O O O O Hf O Hf O O O Hf O Hf Hf O O O O O Hf Hf Hf O O O Hf Hf O O Hf O Hf O O O Hf O Hf O O O O Hf O Hf O Po O O Po O La O Po Po O O O O O Po O La O Po O O O O", "tags": "01101111001111000100001000001101110101111011110100001100111001111000101021211221222121121211111111222211122221221211122112212211122222112112221111111111111111111111111", "positions_angstrom": [[9.99, 1.163, 5.62], [1.1, 7.454, 12.109], [2.326, 10.051, 16.292], [6.334, 0.602, 7.41], [10.424, 8.188, 9.546], [7.282, 7.257, 12.413], [0.934, 9.007, 12.669], [3.042, 0.885, 11.663], [8.33, 4.993, 8.113], [7.31, 4.896, 9.377], [0.137, 1.554, 9.445], [4.359, 8.278, 10.154], [8.11, 8.938, 10.553], [0.354, 2.505, 10.75], [10.016, 8.405, 8.001], [2.273, 7.023, 7.23], [2.165, 5.665, 6.332], [6.964, 7.81, 10.925], [5.89, 4.426, 8.697], [10.462, 2.546, 6.41], [2.137, 4.033, 8.402], [7.879, 7.685, 6.187], [3.837, 5.614, 11.862], [8.198, 4.75, 6.496], [9.816, 9.944, 7.5], [5.176, 10.099, 6.858], [4.969, 8.501, 7.08], [7.59, 0.715, 6.392], [7.697, 1.001, 12.827], [7.059, 6.52, 9.915], [8.616, 7.689, 7.625], [5.186, 5.042, 12.518], [0.03, 2.547, 12.349], [2.447, 0.772, 13.17], [2.608, 6.528, 8.756], [7.917, 4.188, 10.655], [9.007, 10.452, 6.175], [2.771, 5.667, 13.12], [3.203, 4.656, 10.694], [7.894, 0.022, 10.107], [5.772, 7.33, 18.425], [3.49, 7.952, 6.636], [5.745, 10.321, 16.89], [2.203, 9.652, 13.472], [9.329, 0.669, 9.787], [7.158, 0.838, 11.29], [8.546, 9.016, 5.424], [9.5, 6.431, 13.22], [6.987, 0.029, 8.775], [0.841, 7.789, 7.28], [8.214, 6.169, 5.653], [1.482, 3.083, 6.049], [5.653, 8.749, 10.996], [3.029, 0.935, 15.985], [6.249, 7.796, 6.342], [5.566, 3.624, 7.298], [2.203, 5.152, 9.541], [5.075, 9.013, 16.264], [1.563, 0.76, 9.303], [2.477, 4.132, 6.817], [10.492, 2.224, 7.992], [1.136, 1.718, 13.248], [3.16, 9.327, 10.048], [0.904, 9.945, 11.352], [3.908, 7.02, 11.052], [5.664, 2.043, 7.61], [4.088, 3.887, 6.67], [4.992, 8.235, 8.669], [2.212, -0.001, 10.552], [6.736, 4.058, 6.249], [0.712, 5.347, 10.164], [9.41, 3.754, 6.066], [2.537, 0.156, 22.424], [1.99, 0.187, 20.234], [1.124, 5.412, 22.909], [2.339, 3.531, 19.128], [1.135, 8.896, 20.773], [7.745, 1.914, 24.389], [7.747, 8.91, 24.39], [4.378, 6.272, 15.409], [0.009, 0.163, 22.624], [5.26, 3.664, 22.624], [-0.312, 8.913, 24.436], [0.83, 5.714, 14.016], [9.041, 0.162, 24.016], [7.652, 10.051, 13.507], [6.39, 8.921, 20.83], [1.126, 8.912, 22.909], [2.538, 7.613, 17.934], [7.746, 5.414, 24.391], [0.09, 3.912, 17.988], [0.29, 3.381, 16.176], [1.188, 1.948, 20.846], [3.695, 6.121, 20.13], [4.882, 3.57, 19.575], [3.666, 1.037, 19.511], [8.388, 8.227, 13.83], [3.828, 2.698, 18.093], [7.789, 7.157, 22.432], [2.495, 8.91, 24.382], [7.789, 0.158, 22.433], [-0.313, 1.913, 24.437], [2.066, 7.339, 19.868], [0.75, 0.365, 18.734], [7.257, 3.532, 19.95], [5.261, 0.165, 22.624], [2.536, 3.66, 22.426], [0.008, 3.662, 22.621], [3.789, 7.162, 24.011], [9.076, 4.89, 20.317], [6.377, 8.913, 22.917], [1.124, 1.913, 22.908], [9.846, 9.106, 17.065], [4.935, 1.913, 24.437], [0.212, 7.014, 18.942], [3.762, 8.906, 20.214], [6.475, 5.553, 20.707], [3.788, 0.161, 24.009], [9.041, 3.662, 24.015], [0.152, 3.547, 19.882], [6.038, -0.138, 18.483], [0.01, 7.162, 22.623], [5.262, 7.164, 22.626], [3.341, 4.271, 20.613], [3.789, 3.662, 24.01], [4.936, 5.412, 24.438], [3.381, 1.233, 14.412], [9.962, 7.14, 16.752], [9.016, 3.332, 14.984], [6.376, 1.914, 22.916], [2.494, 1.91, 24.379], [2.496, 5.414, 24.381], [-0.311, 5.411, 24.436], [9.041, 7.162, 24.015], [1.344, 5.312, 20.757], [5.327, 0.072, 20.258], [2.538, 7.158, 22.424], [7.129, 0.316, 16.246], [10.222, 5.342, 15.774], [7.786, 3.661, 22.433], [6.376, 5.413, 22.918], [4.935, 8.915, 24.437], [5.336, 7.29, 20.225], [7.156, 3.768, 18.0], [3.07, 8.11, 16.05], [1.88, 4.279, 15.106], [9.141, 1.764, 12.632], [7.369, 2.543, 15.804], [2.217, 2.149, 16.683], [7.672, 4.562, 12.948], [6.327, 1.794, 20.759], [4.079, 4.435, 14.71], [9.363, 0.272, 18.065], [8.436, 6.496, 18.07], [9.634, 1.614, 16.634], [6.854, 2.093, 13.701], [10.101, 9.114, 13.496], [1.094, 7.354, 15.302], [10.028, 6.739, 10.924], [6.449, 4.378, 14.979], [6.436, 5.906, 16.873], [4.528, 1.055, 16.742], [8.925, 6.837, 19.972], [8.983, 2.442, 19.779], [4.441, 3.979, 16.752], [8.274, 7.367, 15.589], [0.01, 4.086, 12.837]]}, "run_times": ["melt and quench of 2 cells with the learned potential PET-MAD, 64 runs (167 atoms): 2,121 to 5,614 s each on 4 vCPUs (AMD EPYC, Intel Xeon).", "r²SCAN relaxation, 128 runs (167 atoms): 525 to 2,650 s each on 16 vCPUs (AMD EPYC, Intel Xeon).", "HSE06 single point, 4 runs (167 atoms): 605 to 1,013 s each on 16 vCPUs (AMD EPYC)."]}